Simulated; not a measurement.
{"formula": "Co5Sn7", "space_group": "I4mm", "property": "orbital make-up of the electronic states", "method": {"name": "r²SCAN, with Löwdin's projections of the states", "program": "our DFT code", "known_error": "In our tests on 61 crystals, our DFT code and VASP agreed within 0.05 eV on a centre and 1 point on a share nine times in ten, but another choice of orbitals often changes a share by 10 to 60% of itself, and typically moves a centre by 0.1 eV, or by 0.3 for an early metal's d and 0.7 for a metal's p."}, "notes": ["Our DFT code projects the states on free atoms' orbitals, made orthogonal by Löwdin's method, and our own script averages over energy, so counts and shares are approximate.", "A shell's centre is the mean energy of the middle 80% of its filled states, over all its element's atoms, and its marks are the means around their 10% and 90% points. Its count includes its share of the bonds, so a formally empty shell has one too.", "Energies are from the Fermi level, and states are counted down to −12 eV, or −17 for Sn 5s and Sn 5p. A shell may have gaps between its marks, so its centre is a mean and needn't be a level. Weight in a distant band can pull a mark far out, and the centre too.", "Densities of states are of both spins, and are converged to about 5%, except beside narrow peaks and in dips. Those at the Fermi level are averaged over about 0.1 eV, so beside a steep edge they take in its tail.", "The rest of the states lies in shells that aren't named, such as most elements' outer s, or in no orbital, as between the atoms. Most metals' empty p shells aren't projected on, so their neighbours' counts and shares take in part of that weight.", "These states are calculated without spin–orbit coupling, which would split Sn 5p.", "The remaining notes are on the crystal's structure and ground state.", "r²SCAN puts the magnetic metals Cr, Fe and Co too low in energy beside many of their compounds, so one that has been made can seem unstable, most of all where that element is among its competing phases. r²SCAN puts grey tin, the reference for Sn, about 0.1 eV per atom too far below white tin, the metal (against the real difference in Mehl et al., arXiv:2010.07168). So a metal's formation energy can be about 0.1 eV too high for each Sn atom, as our fit to measured intermetallics also finds, with a wide scatter. That changes its energy above the hull only where elemental Sn is a competing phase.", "r²SCAN can give a metal moments that are too large, or that the real one lacks, and can choose the wrong order."], "values": {"filled_shells": {"Co 3d": {"electrons_per_atom": 8.0, "centre_eV": -1.69, "lower_mark_eV": -3.4, "upper_mark_eV": -0.6}, "Sn 5s": {"electrons_per_atom": 1.4, "centre_eV": -7.65, "lower_mark_eV": -10.7, "upper_mark_eV": -3.2}, "Sn 5p": {"electrons_per_atom": 2.7, "centre_eV": -3.8, "lower_mark_eV": -8.5, "upper_mark_eV": -1.1}}, "states_at_the_fermi_level_per_eV_per_atom": 0.41, "mean_states_per_eV_per_atom_in_ranges_from_the_fermi_level": {"−1.5 to 0 eV": 1.29, "−0.3 to 0 eV": 0.5, "0 to 0.3 eV": 0.24, "0 to 1.5 eV": 0.46}, "shares_at_the_fermi_level_percent": {"Co 3d": 66, "Sn 5p": 21, "Sn 5s": 5, "the rest": 7}, "states_at_the_fermi_level_per_eV_per_atom_of_its_element": {"Co 3d": 0.65, "Sn 5s": 0.038, "Sn 5p": 0.15}}, "structure": {"cell": {"a": 8.245, "c": 6.248}, "sites": [["Co", "2a", 0, 0, 0], ["Co", "8d", 0.2335, 0, 0.3111], ["Sn", "2a", 0, 0, 0.5974], ["Sn", "4b", 0, 0.5, 0.0859], ["Sn", "8c", 0.2142, 0.2142, 0.986]], "relaxed_in": "r²SCAN", "starting_structure": "a calculated one from the Alexandria database"}, "ground_state": {"method": "r²SCAN", "program": "our DFT code", "energy_above_hull_meV_per_atom": 80, "magnetic_order": "antiferromagnetic"}, "notes_on_the_results": {"notes": ["Within 1.5 eV of the Fermi level the density of states, per eV and atom and averaged over about 0.1 eV, is highest (2.31) at −1.25 eV. It stays above half of that from −1.73 to −0.98 eV, which reaches beyond those 1.5 eV. Within 1.5 eV of the Fermi level it is lowest (0.14) at +0.25 eV."]}, "run_times": {"this_property": ["Our DFT code, r²SCAN single point with density of states (24 atoms, 150 k-points, 704-point k-mesh for the density of states, spin-polarised): 4.0 min on 16 vCPUs (AMD EPYC)."]}}